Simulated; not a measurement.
{"formula": "Ba3Lu2MoO9", "space_group": "P-3m1", "property": "effective masses", "method": {"name": "r²SCAN without spin–orbit coupling or phonons, as the bare bands' conductivity masses, averaged over each edge's carriers at 300 K", "program": "The DFT code and BoltzTraP2 26.3.1", "known_error": "In our tests against HSE06 with spin–orbit coupling, r²SCAN's mean masses were 8% off for the electrons of 12 semiconductors and 13% off for the holes of nine, which were mostly too light."}, "notes": ["A carrier's mass is the harmonic mean over directions.", "The distance to the next band is the least at one k-point, among the states within 0.1 eV of the edge.", "r²SCAN puts lutetium's filled 4f level too high, so it may form the valence top here or mix into it, where a real crystal's doesn't.", "The remaining notes are on the crystal's structure and ground state.", "The gap in r²SCAN is typically 20 to 30% too narrow, by our tests."], "values": {"electron_mass_mₑ": 1.4, "electron_masses_by_direction_mₑ": {"in the ab plane": 1.2, "along c": 2.0}, "electron_density_of_states_mass_mₑ": 4.5, "effective_density_of_conduction_states_at_300_K_per_cm3": 2.4e+20, "conduction_bottom_at": "L", "distance_to_the_next_conduction_band_eV": 0.07, "hole_mass_mₑ": 1.5, "hole_masses_by_direction_mₑ": {"in the ab plane": 1.3, "along c": 2.1}, "hole_density_of_states_mass_mₑ": 2.5, "effective_density_of_valence_states_at_300_K_per_cm3": 1e+20, "valence_top_at": "Γ", "distance_to_the_next_valence_band_eV": 0.0}, "structure": {"cell": {"a": 5.959, "c": 7.291}, "sites": [["Ba", "1a", 0, 0, 0], ["Ba", "2d", "1/3", "2/3", 0.3193], ["Lu", "2d", "1/3", "2/3", 0.8327], ["Mo", "1b", 0, 0, 0.5], ["O", "3e", 0.5, 0, 0], ["O", "6i", 0.1534, 0.8466, 0.6507]], "relaxed_in": "r²SCAN", "starting_structure": "a calculated one from the Materials Project"}, "ground_state": {"method": "r²SCAN", "program": "dft", "energy_above_hull_meV_per_atom": 0, "magnetic_order": "none"}, "notes_on_the_results": {"notes": ["The conduction band comes within 0.02 eV of its bottom at Γ too.", "Two bands meet at the valence top, to within 5 meV."]}, "run_times": {"this_property": ["r²SCAN single point with band energies, 3 runs (15 atoms, 4×4×4 k-mesh): from 11 s (bands at 1 k-point) to 40 s (bands at 30 k-points) on 4 vCPUs (Intel Xeon), summing to 73 s.", "r²SCAN single point with band energies, 4 runs (15 atoms, 4×4×4 k-mesh): from 11 s (bands at 220 k-points) to 14 s (bands at 320 k-points) on 16 vCPUs (AMD EPYC), summing to 50 s.", "BoltzTraP2, band interpolation and Boltzmann transport (15 atoms, 7 bands, 517 irreducible k-points): 22 s on 4 vCPUs (AMD EPYC).", "Together these used 20 vCPU-minutes."]}}